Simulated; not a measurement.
{"material": "Cu(111) on CuAlO₂(01−12) (delafossite structure)", "family": "metal films on oxides and halides", "design": {"metal": "Cu(111)", "substrate": "CuAlO2(01-12)"}, "interface": "Cu(111) on CuAlO₂(01−12) (delafossite structure)", "metal_structure": "fcc", "model": "A clean film on a clean face, at 0 K. It is strained to a common cell with at least six of its atoms to a layer, and never to a smaller one or a multiple of that, even where the two lattices match, so it usually meets the face at many different sites. The work of adhesion is the work to part them, or twice the metal's surface energy if that is less. The contact angle follows from it by the Young–Dupré equation.", "method": "r²SCAN+rVV10 with PAW at 450 eV, in the DFT code. The learned potential PET-MAD searched for the face's reconstruction and the film's placing, and DFT relaxed the lowest that it found, with the ceramic's lower half held and the film's outer layers rigid. There is no dipole correction. Each material's crystal and surface energy, and an insulator's band edges, were calculated once beforehand, and aren't among this design's timed runs.", "check_against_measurements": {"summary": "The work of adhesion was compared with published wetting, mostly read at second hand (Harding 1970, Ogino 1973, Li 1992, Gladkikh 2015, and others). Nearly all is of liquid drops, whose works were divided by 0.78, the median ratio of the liquids' measured tensions to the calculated surface energies. On 46 pairs, changes were 0.73 J/m² off, against 0.84 for predicting none, but changes of substrate alone were no better than predicting none, and Fe, Co and Ni on silica came out about 1 J/m² too low. So the least change is supported only for a change of metal. A single contact angle, fitted to all pairs, does better, at 0.60. Pairs that reacted in the laboratory were left out, though some are allowed here, such as Ti on MgO. The angle was not scored, and the height and the barrier are unchecked. Three pairs that were found later, on Y₂O₃ and BaTiO₃, were missed by 0.4 to 0.6 J/m², and leave those figures nearly as they are. Only 16 of the listed crystals were compared, so the rest are unchecked, as are films of Sb, Bi and compounds.", "properties": {"work of adhesion": {"bar": "missed, with an error in a change of 0.73 J/m² where at most 0.45 was allowed, and 73% of signs right where 80% were needed", "least_change_taken_as_resolved": "0.8 J/m²"}}, "failed": {"a work of adhesion's change between two substrates": "an error in a change of 0.68 J/m², against a bar of 0.45 and 0.60 for predicting no change"}}, "work_of_adhesion_J_per_m2": 1.11, "work_to_part_J_per_m2": 1.11, "work_to_part_before_sides_relax_J_per_m2": 1.35, "work_to_part_by_PET_MAD_J_per_m2": 0.75, "given_back_as_sides_relax_J_per_m2": {"film": 0.03, "ceramic": 0.22}, "contact_angle_degrees": 114, "metal_surface_energy_J_per_m2": 1.85, "ceramic_surface_energy_mean_of_both_faces_J_per_m2": 1.3, "first_layer_above_highest_ceramic_atom_angstrom": 2.12, "first_layer_to_nearest_ceramic_atom": {"Cu–O": {"least_angstrom": 2.16, "mean_angstrom": 2.76, "film_atoms": 12, "film_atoms_near_the_least": 4, "near_means_within_angstrom": 0.35}, "Cu–Al": {"least_angstrom": 2.78, "mean_angstrom": 3.24, "film_atoms": 12, "film_atoms_near_the_least": 6, "near_means_within_angstrom": 0.35}, "Cu–Cu": {"least_angstrom": 2.52, "mean_angstrom": 2.99, "film_atoms": 12, "film_atoms_near_the_least": 6, "near_means_within_angstrom": 0.35}}, "in_the_top_angstrom_of_a_cell_of_the_bare_face": "2 O, 1 Cu and 1 Al", "area_angstrom2": 66.6, "film_principal_strains": [0.0362, -0.0244], "angle_as_laid_between_film_shortest_in_plane_bond_and_face_shortest_repeat_degrees": 22.5, "k_mesh": [4, 3, 1], "electron_barrier_with_HSE06_edges_eV": 1.65, "ceramic_HSE06_gap_on_its_mesh_eV": 3.52, "barrier_range_over_the_middle_atoms_eV": 0.31, "barrier_definition": "The bulk's HSE06 conduction edge, lined up on the electrostatic potential at the slab's middle atoms, less the slab's r²SCAN+rVV10 Fermi level. The range is the span of those atoms' line-ups. That span is between single sites of a thin, relaxed slab, and isn't the mean's error. In 173 test designs the innermost atoms alone moved the mean by at most about 0.25 eV.", "bulk_HSE06_and_r2SCAN_edges_seconds_on_16_CPUs": 15, "crystals": ["CuAlO₂ is indexed in R-3m, with a = 2.836 Å, c = 16.919 Å, as DFT relaxed it. It started from the Materials Project's entry mp-3748, which PET-MAD relaxed first."], "structure_relaxed_by_PET_MAD": {"cell_angstrom": [[2.836, 5.872, 0.0], [-8.507, 5.872, 0.0], [0.0, 0.0, 27.352]], "elements": ["O", "O", "O", "O", "Al", "Al", "Al", "Al", "Cu", "Cu", "Cu", "Cu", "O", "O", "O", "O", "O", "O", "O", "O", "Al", "Al", "Al", "Al", "Cu", "Cu", "Cu", "Cu", "O", "O", "O", "O", "O", "O", "O", "O", "Cu", "Cu", "Cu", "Cu", "Al", "Al", "Al", "Al", "O", "O", "O", "O", "O", "O", "O", "O", "Al", "Al", "Al", "Al", "Cu", "Cu", "Cu", "Cu", "O", "O", "O", "O", "Cu", "Cu", "Cu", "Cu", "Cu", "Cu", "Cu", "Cu", "Cu", "Cu", "Cu", "Cu", "Cu", "Cu", "Cu", "Cu", "Cu", "Cu", "Cu", "Cu", "Cu", "Cu", "Cu", "Cu", "Cu", "Cu", "Cu", "Cu", "Cu", "Cu", "Cu", "Cu", "Cu", "Cu", "Cu", "Cu", "Cu", "Cu", "Cu", "Cu", "Cu", "Cu", "Cu", "Cu", "Cu", "Cu", "Cu", "Cu"], "positions_angstrom": [[-5.672, 9.011, 5.5], [-2.836, 9.011, 5.5], [-0.001, 3.139, 5.5], [-2.836, 3.139, 5.5], [-4.254, 9.975, 6.074], [-4.254, 4.103, 6.074], [1.417, 4.103, 6.074], [-1.418, 4.103, 6.074], [-5.671, 7.232, 6.016], [-2.836, 7.232, 6.016], [-0.0, 1.36, 6.016], [-0.0, 7.232, 6.016], [-5.671, 11.276, 6.424], [-5.671, 5.404, 6.424], [-0.0, 5.404, 6.424], [-2.836, 5.404, 6.424], [-4.254, 9.716, 7.895], [-4.254, 3.844, 7.895], [1.418, 3.844, 7.895], [-1.418, 3.844, 7.895], [-5.671, 10.89, 8.34], [-5.671, 5.018, 8.34], [-0.0, 5.018, 8.34], [-2.836, 5.018, 8.34], [-4.253, 7.926, 8.383], [-1.418, 7.926, 8.383], [-7.089, 7.926, 8.383], [-1.418, 2.053, 8.383], [-4.253, 6.143, 8.871], [-1.418, 6.143, 8.871], [-7.089, 6.143, 8.871], [1.418, 6.143, 8.871], [-5.67, 10.424, 10.233], [-5.672, 4.549, 10.231], [0.002, 4.55, 10.228], [-2.836, 4.548, 10.225], [-5.666, 8.636, 10.693], [-2.83, 8.636, 10.703], [0.0, 2.765, 10.694], [-2.836, 2.763, 10.7], [-7.088, 5.685, 10.732], [-4.253, 5.684, 10.724], [1.421, 5.684, 10.73], [-1.417, 5.682, 10.722], [-5.665, 6.858, 11.214], [-2.833, 6.852, 11.215], [-0.0, 0.99, 11.221], [0.0, 6.854, 11.214], [-7.088, 5.309, 12.638], [-4.252, 5.287, 12.636], [1.424, 5.304, 12.644], [-1.415, 5.287, 12.625], [-5.659, 6.521, 13.05], [-2.836, 6.5, 13.049], [0.006, 0.658, 13.061], [-0.001, 6.502, 13.047], [-4.254, 9.463, 13.424], [-4.27, 3.512, 13.255], [1.429, 3.577, 13.416], [-1.4, 3.543, 13.29], [-4.232, 7.572, 13.587], [-1.42, 7.54, 13.599], [-7.069, 7.578, 13.596], [-1.439, 1.707, 13.594], [0.921, 7.834, 15.666], [3.451, 11.246, 15.71], [3.215, 8.867, 15.743], [-1.274, 9.345, 15.756], [1.348, 12.753, 15.662], [1.064, 10.317, 15.687], [-3.394, 10.751, 15.664], [-0.847, 14.19, 15.687], [-1.05, 11.732, 15.731], [-5.528, 12.2, 15.831], [-2.92, 15.699, 15.663], [-3.243, 13.21, 15.73], [1.772, 9.004, 17.741], [1.52, 6.562, 17.764], [4.16, 9.978, 17.76], [-0.345, 10.471, 17.766], [-0.561, 8.018, 17.723], [2.009, 11.458, 17.728], [-2.487, 11.934, 17.74], [-2.724, 9.47, 17.742], [-0.094, 12.916, 17.724], [-4.612, 13.412, 17.78], [-4.823, 10.937, 17.776], [-2.243, 14.37, 17.732], [2.709, 10.157, 19.796], [2.472, 7.71, 19.796], [2.236, 5.264, 19.796], [0.582, 11.625, 19.796], [0.346, 9.179, 19.796], [0.109, 6.732, 19.796], [-1.545, 13.094, 19.796], [-1.781, 10.647, 19.796], [-2.017, 8.2, 19.796], [-3.671, 14.562, 19.796], [-3.908, 12.115, 19.796], [-4.144, 9.668, 19.796], [0.976, 7.874, 21.852], [3.575, 11.299, 21.852], [3.339, 8.852, 21.852], [-1.151, 9.342, 21.852], [1.448, 12.767, 21.852], [1.212, 10.32, 21.852], [-3.278, 10.81, 21.852], [-0.678, 14.235, 21.852], [-0.915, 11.788, 21.852], [-5.404, 12.278, 21.852], [-2.805, 15.703, 21.852], [-3.041, 13.257, 21.852]]}, "structure_relaxed_by_DFT": {"cell_angstrom": [[2.836, 5.872, 0.0], [-8.507, 5.872, 0.0], [0.0, 0.0, 27.352]], "elements": ["O", "O", "O", "O", "Al", "Al", "Al", "Al", "Cu", "Cu", "Cu", "Cu", "O", "O", "O", "O", "O", "O", "O", "O", "Al", "Al", "Al", "Al", "Cu", "Cu", "Cu", "Cu", "O", "O", "O", "O", "O", "O", "O", "O", "Cu", "Cu", "Cu", "Cu", "Al", "Al", "Al", "Al", "O", "O", "O", "O", "O", "O", "O", "O", "Al", "Al", "Al", "Al", "Cu", "Cu", "Cu", "Cu", "O", "O", "O", "O", "Cu", "Cu", "Cu", "Cu", "Cu", "Cu", "Cu", "Cu", "Cu", "Cu", "Cu", "Cu", "Cu", "Cu", "Cu", "Cu", "Cu", "Cu", "Cu", "Cu", "Cu", "Cu", "Cu", "Cu", "Cu", "Cu", "Cu", "Cu", "Cu", "Cu", "Cu", "Cu", "Cu", "Cu", "Cu", "Cu", "Cu", "Cu", "Cu", "Cu", "Cu", "Cu", "Cu", "Cu", "Cu", "Cu", "Cu", "Cu"], "positions_angstrom": [[-5.672, 9.011, 5.5], [-2.836, 9.011, 5.5], [-0.001, 3.139, 5.5], [-2.836, 3.139, 5.5], [-4.254, 9.975, 6.074], [-4.254, 4.103, 6.074], [1.417, 4.103, 6.074], [-1.418, 4.103, 6.074], [-5.671, 7.232, 6.016], [-2.836, 7.232, 6.016], [-0.0, 1.36, 6.016], [-0.0, 7.232, 6.016], [-5.671, 11.276, 6.424], [-5.671, 5.404, 6.424], [-0.0, 5.404, 6.424], [-2.836, 5.404, 6.424], [-4.254, 9.716, 7.895], [-4.254, 3.844, 7.895], [1.418, 3.844, 7.895], [-1.418, 3.844, 7.895], [-5.671, 10.89, 8.34], [-5.671, 5.018, 8.34], [-0.0, 5.018, 8.34], [-2.836, 5.018, 8.34], [-4.253, 7.926, 8.383], [-1.418, 7.926, 8.383], [-7.089, 7.926, 8.383], [-1.418, 2.053, 8.383], [-4.253, 6.143, 8.871], [-1.418, 6.143, 8.871], [-7.089, 6.143, 8.871], [1.418, 6.143, 8.871], [-5.67, 10.417, 10.216], [-5.67, 4.544, 10.214], [0.003, 4.542, 10.213], [-2.836, 4.542, 10.211], [-5.668, 8.631, 10.684], [-2.826, 8.632, 10.694], [-0.002, 2.759, 10.692], [-2.838, 2.76, 10.701], [-7.087, 5.678, 10.734], [-4.253, 5.68, 10.723], [1.421, 5.676, 10.732], [-1.416, 5.674, 10.722], [-5.665, 6.854, 11.199], [-2.831, 6.848, 11.193], [0.0, 0.983, 11.207], [-0.001, 6.848, 11.199], [-7.084, 5.292, 12.611], [-4.251, 5.276, 12.605], [1.422, 5.287, 12.618], [-1.416, 5.271, 12.601], [-5.66, 6.506, 13.037], [-2.834, 6.491, 13.024], [0.006, 0.636, 13.046], [-0.0, 6.489, 13.032], [-4.26, 9.433, 13.38], [-4.272, 3.491, 13.202], [1.432, 3.548, 13.382], [-1.408, 3.517, 13.256], [-4.228, 7.553, 13.556], [-1.421, 7.527, 13.562], [-7.071, 7.553, 13.576], [-1.436, 1.685, 13.559], [0.911, 7.832, 15.646], [3.444, 11.246, 15.702], [3.204, 8.861, 15.719], [-1.288, 9.341, 15.718], [1.334, 12.74, 15.644], [1.055, 10.31, 15.667], [-3.418, 10.745, 15.645], [-0.855, 14.185, 15.664], [-1.076, 11.727, 15.72], [-5.541, 12.194, 15.813], [-2.938, 15.686, 15.64], [-3.252, 13.201, 15.723], [1.766, 9.001, 17.714], [1.513, 6.56, 17.744], [4.152, 9.974, 17.733], [-0.351, 10.462, 17.74], [-0.573, 8.018, 17.686], [2.001, 11.453, 17.711], [-2.495, 11.928, 17.721], [-2.727, 9.466, 17.71], [-0.104, 12.912, 17.698], [-4.624, 13.41, 17.751], [-4.83, 10.93, 17.75], [-2.252, 14.369, 17.702], [2.709, 10.156, 19.756], [2.473, 7.709, 19.756], [2.236, 5.262, 19.756], [0.582, 11.624, 19.756], [0.346, 9.177, 19.756], [0.11, 6.73, 19.756], [-1.544, 13.092, 19.756], [-1.781, 10.645, 19.756], [-2.017, 8.199, 19.756], [-3.671, 14.56, 19.756], [-3.907, 12.113, 19.756], [-4.144, 9.667, 19.756], [0.976, 7.872, 21.812], [3.575, 11.298, 21.812], [3.339, 8.851, 21.812], [-1.151, 9.34, 21.812], [1.449, 12.766, 21.812], [1.212, 10.319, 21.812], [-3.277, 10.808, 21.812], [-0.678, 14.234, 21.812], [-0.914, 11.787, 21.812], [-5.404, 12.277, 21.812], [-2.805, 15.702, 21.812], [-3.041, 13.255, 21.812]]}, "run_times": ["search of a film's placings with PET-MAD (112 atoms): 88 s on 16 vCPUs (Intel Xeon).", "r²SCAN+rVV10 relaxation of a slab, 5 runs (48 to 112 atoms): 27 to 461 s each on 16 vCPUs (AMD EPYC, Intel Xeon).", "r²SCAN+rVV10 levels of a slab (112 atoms): 163 s on 16 vCPUs (Intel Xeon)."]}